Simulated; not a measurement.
{"formula": "La2Pt5Ga3", "space_group": "Ibam", "property": "plasma frequency and Fermi velocity", "method": {"name": "r²SCAN", "program": "The DFT code and BoltzTraP2 26.3.1", "known_error": "In our tests on 28 metals, its plasma frequencies missed the measured ones by 13% in the median and were mostly too high, most of all in the magnets Fe and FeSn, at 1.7 and 2.6 times the measured."}, "notes": ["BoltzTraP2 interpolated the bands from 1976 irreducible k-points. The sums over the Fermi surface are at 300 K, without spin–orbit coupling. The plasma frequency is Drude's, unscreened. All electrons are taken to have one mean free path λ, which isn't calculated. Correlations that make electrons heavier are left out."], "values": {"plasma_frequency_eV": 2.71, "rms_fermi_velocity_1e5_m_per_s": 3.26, "resistivity_times_mean_free_path_1e-16_ohm_m2": 23.9, "lowest_plasma_frequency_eV": 2.47, "highest_plasma_frequency_eV": 2.88, "resistivity_times_mean_free_path_along_best_axis_1e-16_ohm_m2": 20.6, "resistivity_times_mean_free_path_along_worst_axis_1e-16_ohm_m2": 29.3}, "structure": {"cell": {"a": 10.004, "b": 13.329, "c": 5.864}, "sites": [["La", "8j", 0.232, 0.3635, 0], ["Pt", "4a", 0, 0, 0.25], ["Pt", "8g", 0, 0.2185, 0.25], ["Pt", "8j", 0.1138, 0.6286, 0], ["Ga", "4b", 0.5, 0, 0.25], ["Ga", "8j", 0.1432, 0.1078, 0]], "relaxed_in": "r²SCAN", "starting_structure": "a calculated one from the Alexandria database"}, "ground_state": {"method": "r²SCAN", "program": "dft", "energy_above_hull_meV_per_atom": 19, "magnetic_order": "none"}, "notes_on_the_results": {"notes": ["The plasma frequency is 2.88 eV along c, 2.76 along b and 2.47 along a, with a root mean square of 2.71. On their own k-mesh, these sums have 0.51 states per eV and atom at the Fermi level.", "The resistivity times λ is 20.6 × 10⁻¹⁶ Ω m² along c, 23.3 along b and 29.3 along a, with a harmonic mean of 23.9."]}, "run_times": {"this_property": ["r²SCAN single point with band energies, 11 runs (20 atoms, 135 k-points): from 13 s (bands at 38 k-points) to 2.3 min (bands at 659 k-points) on 16 vCPUs, summing to 14 min.", "BoltzTraP2, band interpolation and Boltzmann transport, 5 runs (20 atoms): from 3 s (9 bands, 38 irreducible k-points) to 27 s (10 bands, 1,976 irreducible k-points) on 4 vCPUs (AMD EPYC), summing to 41 s.", "Together these used 3.8 vCPU-hours."]}}